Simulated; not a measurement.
{"material": "amorphous SiO₂/largely crystalline HfO₂ with an oxide layer of 50% Sc and 50% Sr", "family": "dipole layers between amorphous silica and largely crystalline hafnia", "design": {"dopant": "Sr", "codopant": "Sc", "share": 50}, "added_cations_1e14_per_cm2": {"Sc": 3.63, "Sr": 3.63}, "method": "Learned potentials made this structure. NEP89 quenched the two films, and PET-MAD relaxed them, and then, with every mass set to 25 u, melted the middle of the stack at 5000 K, held it at 3200 K for 4.5 ps, cooled it to 1400 K in 9 ps and then to 100 K, and relaxed it. r²SCAN at 500 eV (PAW, Γ point, dipole correction) then relaxed it for up to 12 steps, towards 0.12 eV/Å. Atoms tagged 0 stayed where the potentials put them, and those tagged 2 moved as one body. The undoped stacks' and crystalline oxides' values were calculated beforehand in the DFT code, with the same PAW files. A threshold shift is the vacuum step of a blank, which is the same stack with a layer of HfO₂, less this stack's.", "check_against_measurements": "This method missed its check: for six elements, differences between mean shifts were 0.32 V off, where 0.25 was allowed and predicting no change gives 0.44. That supports a large change's direction, and not its size. The other quantities are unchecked. Measured with Sc alone, in other stacks: −0.05 V for a whole film of its oxide, with fixed charge taken out (Adachi et al., ECS Transactions 11(4), 157, 2007). Measured with Sr alone, in other stacks: the most negative of five caps of unknown dose (Kirsch et al., Applied Physics Letters, 2008), whose shifts were 0.25 to 0.6 V in size (Sivasubramani et al., VLSI Symposium 2007).", "limits": "There is no silicon channel, gate metal or fixed charge, and the layer was put at the interface by hand. The potentials have no explicit long-range electrostatics. PET-MAD's energies favour large dipoles more than r²SCAN's do, so it probably exaggerates differences between layers. The slab's free faces can set its gap. The melt's height is fixed by an assumed volume for each oxide, which the added thickness mostly repeats.", "note": "This is one small glass. Its step scatters from glass to glass by 0.6 to 1.2 V, depending on the layer, so only the mean of many is a prediction. A state's shares are as the DFT code divides it among the atoms, and another division would give other shares.", "zero_of_the_shifts": "The blank only adds HfO₂ to HfO₂, which should shift nothing, yet its vacuum step lies 0.26 ± 0.05 V from that of the stack with no layer, for an unknown cause. So the zero of these shifts is unsure by about that much, and those from the blank were mostly more negative than the measured ones.", "threshold_shift_of_all_cells_V": {"mean": -0.715, "standard_error": 0.079, "cells": 128, "mean_from_the_stack_with_no_layer": -0.45}, "r2SCAN": {"vacuum_step_hafnia_less_silica_eV": -0.01, "slab_gap_eV": 3.991, "highest_filled_state_shares": {"O": 0.95, "Si": 0.0, "Hf": 0.05, "Sr": 0.0, "Sc": 0.0}, "lowest_empty_state_shares": {"O": 0.62, "Si": 0.35, "Hf": 0.0, "Sr": 0.02, "Sc": 0.01}, "threshold_shift_V": -1.609, "largest_force_left_eV_per_angstrom": 0.088, "dopants": {"Sc": {"effective_coordination_number": 4.44, "oxygen_bond_angstrom": 2.029, "share_of_its_oxygens_on_Si": 0.38, "share_of_its_oxygens_on_Hf": 0.62}, "Sr": {"effective_coordination_number": 5.16, "oxygen_bond_angstrom": 2.522, "share_of_its_oxygens_on_Si": 0.53, "share_of_its_oxygens_on_Hf": 0.42}}, "Si_O_Si_bridges": 44, "oxygens_on_one_Si": 8, "O_O_bonds": 0}, "structure_from_the_learned_potentials": {"cell_angstrom": [10.5, 10.5, 29.0], "elements": "O O O O O O Si Si O Si Si O Si Si O O O Si O O O O O Si O Si O O O O O O Si O O Si Si Si O Si O O O O Si O O O Si O O Si Si Si O Si O O O Si O Si O O O Si O O O Si O O O Hf O Hf O O Hf O O O O O Hf Hf O O O O O O Hf O Hf O O O O Hf O O O O O O Hf Hf Hf Hf O O Hf O O O Hf Hf O O O Hf O O O Hf Hf Hf O Hf O O O Hf Hf O O Hf O O O O O Hf O O O Sr Sc O Sc Sc Sr O O O O Sr O Sr O Sc", "tags": "010010110101110000001111100001100101110110010101000011100010001111111111211221122212122212112112111122211112121122222122212122222121121112112111111111111111111111", "positions_angstrom": [[6.141, 8.973, 7.441], [10.376, 3.458, 12.118], [9.391, 1.949, 9.201], [10.166, 5.298, 6.395], [0.924, 7.688, 9.962], [6.963, 2.756, 8.553], [8.334, 3.189, 9.326], [10.496, 10.324, 12.211], [1.742, 6.793, 5.623], [4.532, 8.888, 10.678], [8.683, 5.002, 7.001], [9.152, 0.272, 11.344], [8.766, 3.493, 12.361], [6.15, 6.853, 14.221], [5.403, 3.307, 6.596], [3.148, 7.397, 7.8], [1.824, 9.548, 8.124], [3.17, 6.574, 6.395], [3.683, 3.306, 8.573], [4.172, 9.455, 9.19], [5.826, 9.294, 11.605], [4.332, 2.294, 15.122], [9.013, 7.084, 11.051], [3.392, 3.368, 10.178], [4.534, 7.203, 10.565], [0.199, 6.823, 6.145], [8.494, 9.266, 6.717], [4.538, 7.1, 5.666], [6.724, 8.22, 5.146], [3.493, 1.811, 10.677], [2.064, 4.318, 13.363], [7.877, 6.436, 6.78], [0.592, 8.653, 8.711], [1.956, 3.964, 10.653], [10.077, 9.801, 9.194], [9.051, 0.414, 9.702], [0.092, 7.35, 11.303], [6.021, 9.408, 13.266], [7.638, 0.006, 8.955], [7.794, 6.242, 11.697], [7.326, 6.935, 15.304], [3.407, 5.007, 6.646], [8.854, 4.558, 8.574], [0.824, 6.034, 11.926], [5.357, 8.448, 6.084], [8.459, 5.098, 12.639], [4.016, 9.436, 6.426], [2.951, 1.283, 13.124], [8.147, 7.855, 5.935], [7.968, 3.675, 6.315], [6.979, 1.038, 6.608], [7.304, 10.127, 7.428], [2.768, 0.694, 11.629], [5.257, 5.758, 10.062], [5.235, 0.243, 13.829], [4.506, 4.257, 7.562], [0.11, 7.644, 7.547], [5.345, 5.358, 8.476], [6.839, 6.974, 12.739], [3.329, 9.028, 7.874], [9.567, 7.525, 5.167], [6.842, 2.643, 6.943], [8.032, 3.267, 10.919], [0.188, 0.16, 13.763], [3.347, 9.633, 11.56], [3.862, 0.901, 14.429], [4.444, 4.523, 10.783], [5.156, 8.163, 13.998], [6.811, 5.794, 10.498], [1.19, 4.393, 12.036], [0.218, 8.663, 12.246], [1.195, 0.528, 11.328], [10.304, 3.583, 23.853], [3.311, 9.27, 18.569], [1.707, 7.886, 17.912], [10.302, 10.273, 22.327], [5.053, 9.155, 22.04], [6.752, 3.736, 16.325], [5.081, 6.67, 19.665], [5.052, 6.433, 21.841], [5.053, 3.903, 22.031], [6.8, 3.584, 23.85], [6.757, 0.064, 20.163], [8.552, 9.158, 22.034], [5.02, 1.465, 19.709], [6.802, 5.022, 22.321], [10.305, 6.389, 23.792], [10.3, 1.14, 23.804], [8.524, 5.321, 18.131], [1.551, 9.153, 22.036], [6.798, 2.553, 19.852], [3.275, 7.844, 20.01], [1.552, 7.681, 23.424], [3.256, 0.022, 20.197], [3.278, 4.03, 18.562], [8.553, 3.908, 22.038], [3.375, 5.3, 20.176], [0.189, 4.682, 16.351], [5.09, 5.315, 18.122], [6.706, 9.35, 18.467], [5.06, 1.182, 21.843], [8.552, 6.436, 21.838], [3.299, 8.829, 23.854], [10.284, 7.841, 19.774], [4.923, 0.094, 18.262], [1.557, 2.806, 18.048], [6.83, 3.992, 18.412], [1.552, 2.434, 23.429], [8.504, 6.689, 19.631], [5.052, 7.682, 23.427], [10.229, 5.307, 20.155], [8.323, 2.774, 13.696], [10.304, 5.02, 22.321], [3.303, 6.387, 23.796], [1.557, 6.43, 21.838], [10.301, 8.83, 23.851], [3.302, 10.267, 22.326], [10.241, 9.33, 18.363], [6.802, 6.39, 23.795], [6.803, 8.831, 23.853], [8.553, 1.188, 21.843], [1.526, 1.402, 19.688], [1.554, 3.901, 22.034], [1.726, 7.446, 14.953], [3.304, 3.581, 23.851], [3.303, 5.019, 22.321], [8.552, 7.686, 23.423], [5.054, 2.436, 23.425], [3.305, 1.139, 23.796], [8.596, 1.468, 19.728], [1.548, 1.181, 21.846], [4.988, 8.104, 18.159], [1.555, 5.342, 18.426], [6.803, 10.274, 22.328], [10.287, 4.053, 18.458], [10.346, 2.585, 19.943], [6.806, 5.286, 20.124], [8.553, 2.435, 23.43], [6.806, 7.808, 19.911], [3.254, 2.55, 19.984], [6.807, 1.141, 23.803], [1.551, 10.459, 18.207], [10.348, 0.044, 20.169], [1.534, 6.773, 19.792], [4.939, 2.864, 18.09], [7.499, 9.499, 13.864], [3.04, 4.663, 16.417], [7.042, 1.42, 15.293], [8.201, 8.72, 15.767], [8.612, 0.07, 18.328], [1.612, 6.15, 16.52], [4.891, 4.131, 15.866], [1.635, 2.863, 15.368], [6.874, 9.834, 16.499], [2.87, 0.023, 15.35], [10.148, 9.267, 16.251], [5.192, 5.572, 14.417], [3.133, 6.527, 13.263], [8.445, 8.077, 17.947], [8.571, 4.849, 15.331], [8.637, 2.82, 18.096], [1.194, 9.378, 15.044]]}, "structure_after_r2SCAN": {"cell_angstrom": [10.5, 10.5, 29.0], "elements": "O O O O O O Si Si O Si Si O Si Si O O O Si O O O O O Si O Si O O O O O O Si O O Si Si Si O Si O O O O Si O O O Si O O Si Si Si O Si O O O Si O Si O O O Si O O O Si O O O Hf O Hf O O Hf O O O O O Hf Hf O O O O O O Hf O Hf O O O O Hf O O O O O O Hf Hf Hf Hf O O Hf O O O Hf Hf O O O Hf O O O Hf Hf Hf O Hf O O O Hf Hf O O Hf O O O O O Hf O O O Sr Sc O Sc Sc Sr O O O O Sr O Sr O Sc", "tags": "010010110101110000001111100001100101110110010101000011100010001111111111211221122212122212112112111122211112121122222122212122222121121112112111111111111111111111", "positions_angstrom": [[6.141, 8.973, 7.441], [10.398, 3.499, 12.141], [9.391, 1.949, 9.201], [10.166, 5.298, 6.395], [0.972, 7.704, 9.946], [6.963, 2.756, 8.553], [8.337, 3.186, 9.326], [10.442, 10.351, 12.184], [1.742, 6.793, 5.623], [4.538, 8.945, 10.669], [8.683, 5.002, 7.001], [9.106, 0.33, 11.328], [8.782, 3.586, 12.332], [5.984, 7.097, 13.958], [5.403, 3.307, 6.596], [3.148, 7.397, 7.8], [1.824, 9.548, 8.124], [3.17, 6.574, 6.395], [3.683, 3.306, 8.573], [4.172, 9.455, 9.19], [5.821, 9.558, 11.444], [4.035, 2.486, 14.984], [8.956, 7.122, 10.806], [3.339, 3.38, 10.17], [4.566, 7.249, 10.58], [0.199, 6.823, 6.145], [8.494, 9.266, 6.717], [4.538, 7.1, 5.666], [6.724, 8.22, 5.146], [3.426, 1.848, 10.754], [2.147, 4.482, 13.183], [7.877, 6.436, 6.78], [0.592, 8.653, 8.711], [1.877, 3.997, 10.524], [10.077, 9.801, 9.194], [9.048, 0.417, 9.702], [0.002, 7.395, 11.206], [5.98, 9.721, 13.106], [7.638, 0.006, 8.955], [7.773, 6.327, 11.569], [7.045, 7.197, 15.143], [3.407, 5.007, 6.646], [8.854, 4.558, 8.574], [0.7, 6.066, 11.823], [5.357, 8.448, 6.084], [8.482, 5.208, 12.5], [4.016, 9.436, 6.426], [2.768, 1.126, 13.179], [8.147, 7.855, 5.935], [7.968, 3.675, 6.315], [6.979, 1.038, 6.608], [7.304, 10.127, 7.428], [2.693, 0.665, 11.639], [5.218, 5.768, 10.059], [5.205, 0.53, 13.72], [4.506, 4.257, 7.562], [0.11, 7.644, 7.547], [5.345, 5.358, 8.476], [6.869, 7.144, 12.579], [3.329, 9.028, 7.874], [9.567, 7.525, 5.167], [6.842, 2.643, 6.943], [8.046, 3.277, 10.911], [0.205, 0.244, 13.697], [3.298, 9.602, 11.542], [3.801, 0.984, 14.448], [4.367, 4.558, 10.76], [5.066, 8.438, 13.693], [6.769, 5.745, 10.462], [1.177, 4.47, 11.93], [0.046, 8.694, 12.145], [1.148, 0.488, 11.238], [9.975, 4.226, 23.407], [3.046, 9.917, 17.942], [1.534, 8.466, 17.248], [9.974, 10.917, 21.882], [4.724, 9.798, 21.594], [6.42, 4.192, 15.968], [4.746, 7.308, 19.253], [4.723, 7.076, 21.395], [4.724, 4.547, 21.585], [6.472, 4.227, 23.404], [6.474, 0.694, 19.729], [8.224, 9.802, 21.589], [4.698, 2.068, 19.276], [6.474, 5.665, 21.875], [9.976, 7.033, 23.347], [9.972, 1.783, 23.359], [8.225, 5.896, 17.71], [1.223, 9.797, 21.59], [6.479, 3.181, 19.41], [2.944, 8.521, 19.482], [1.223, 8.324, 22.979], [2.94, 0.652, 19.663], [2.982, 4.629, 18.187], [8.225, 4.552, 21.593], [3.034, 5.965, 19.758], [-0.047, 5.098, 15.969], [4.771, 5.9, 17.781], [6.375, 9.891, 18.085], [4.732, 1.826, 21.398], [8.224, 7.079, 21.392], [2.971, 9.473, 23.409], [10.043, 8.446, 19.311], [4.698, 0.722, 17.801], [1.263, 3.365, 17.677], [6.493, 4.628, 18.011], [1.224, 3.078, 22.984], [8.197, 7.264, 19.238], [4.723, 8.326, 22.982], [9.896, 5.923, 19.728], [8.324, 2.947, 13.697], [9.976, 5.663, 21.876], [2.974, 7.03, 23.351], [1.228, 7.074, 21.393], [9.972, 9.474, 23.406], [2.974, 10.911, 21.881], [9.853, 9.95, 17.97], [6.473, 7.033, 23.35], [6.474, 9.475, 23.408], [8.225, 1.831, 21.398], [1.218, 1.984, 19.25], [1.226, 4.544, 21.589], [1.544, 7.773, 14.542], [2.975, 4.224, 23.406], [2.975, 5.663, 21.876], [8.223, 8.329, 22.977], [4.725, 3.079, 22.98], [2.976, 1.782, 23.35], [8.259, 2.076, 19.28], [1.22, 1.824, 21.401], [4.697, 8.691, 17.722], [1.244, 5.929, 18.025], [6.474, 10.917, 21.883], [9.987, 4.632, 18.081], [10.018, 3.188, 19.532], [6.515, 5.913, 19.704], [8.224, 3.079, 22.984], [6.47, 8.413, 19.546], [2.939, 3.174, 19.601], [6.478, 1.784, 23.358], [1.162, 11.048, 17.709], [9.969, 0.673, 19.716], [1.284, 7.415, 19.344], [4.599, 3.449, 17.672], [7.482, 9.715, 13.605], [2.784, 5.067, 16.05], [7.088, 1.814, 15.452], [7.939, 8.99, 15.494], [8.242, 0.731, 17.776], [1.379, 6.526, 16.088], [4.564, 4.37, 15.451], [1.356, 3.141, 15.136], [6.532, 10.112, 16.09], [3.013, 0.033, 15.513], [9.822, 9.611, 15.951], [4.976, 5.85, 14.028], [2.99, 6.861, 12.941], [8.118, 8.654, 17.666], [8.327, 5.174, 15.08], [8.343, 3.397, 17.626], [1.137, 9.58, 15.164]]}, "run_times": ["melt and quench of 2 cells with the learned potential PET-MAD, 64 runs (162 atoms): 1,805 to 4,701 s each on 4 vCPUs (AMD EPYC, Intel Xeon).", "r²SCAN relaxation, 128 runs (162 atoms): 118 to 1,779 s each on 16 vCPUs (AMD EPYC, Intel Xeon).", "HSE06 single point, 4 runs (162 atoms): 430 to 992 s each on 16 vCPUs (AMD EPYC, Intel Xeon)."]}